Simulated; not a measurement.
{"film": "amorphous In–Ga–Zn oxide (In:Ga:Zn = 4:2:3)", "defect": "one H in an oxygen vacancy", "series": "Single H atoms in oxygen vacancies in amorphous In–Ga–Zn oxide (In:Ga:Zn = 4:2:3), from site to site", "method": "Plane-wave PAW DFT in our DFT code, at the one k-point (¼, ¼, ¼) and at the film's own fixed lattice. r²SCAN found the structures, with the middle of a smooth cutoff at 330 eV in the searches and then at 540 eV. HSE06, DD-PBE0 and HISS are single points at those structures, at 510 eV. DD-PBE0 has 1/ε∞ = 0.267 of exact exchange, by the film's calculated ε∞, and HISS is a double range-separated hybrid. An even number of electrons was relaxed without spin, and then tested for a lower magnetic state in r²SCAN, but in the hybrids only at saddles with a narrow gap. \"HSE06, relaxed\" is no single point, but has each structure converged again in HSE06. At each charge DFT relaxed starting structures about the site, and for a full shell that stayed there a learned potential proposed more. The lowest form at the site was taken, which needn't be the lowest in the cell. Where hops were searched, it then settled, step by step, into any lower minimum that it reaches with its electrons kept, either over less than 0.2 eV or, if that minimum is no hop away, by a way no higher than its lowest hop. Values are for the settled form unless they say otherwise. Only forms with the H on metal were searched, and a hydroxyl beside trapped electrons may lie lower. Further electrons count as the defect's if a metal within 4.2 Å of the H has a good share of them, so their trap may be a new bond beside it. Some starts at −1 moved metals or an O by 1 to 3 Å to make room for one, and how fast such a form arises is unknown. The learned potential followed up only the first round of those starts, and only where that gave a new or lower form. A formation energy has the Fermi level at the conduction edge, counts O from ½O₂ and H from ½H₂ at rest, and has Kumagai and Oba's correction for a charge's images. A level (q/q′) is the Fermi level at which those charges tie. Levels are counted from the same method's conduction edge in the perfect cell, with its atoms at rest, so a negative one is in the gap and a positive one in the band. That edge is at Γ, from a 2×2×2 mesh. Electrons that spread over more than a quarter of the atoms are the band's, and give no value. Atoms' shares and charges, lengths and harmonic wavenumbers are r²SCAN's. A free energy adds the ideal gas and three modes for each atom that comes or goes, and no other change in the film's vibrations or edges. To see whether the glass itself had relaxed, each full shell's form was undone, with any missing O put back in the best of up to 25 holes. A form one hop away wasn't, and may include such a gain. It's the end of one of the lowest few hops, and others may end lower. In, Ga and Zn count as bonded to O within 2.65, 2.35 and 2.5 Å, and to H within 2.45, 2.2 and 2.25. A bond to O is broken or made if it passes that by 0.15 Å on both sides. Coordinates are in Å from the O, the vacant site, the H or the middle of two H.", "film's_making": "The film is modelled by 6 cubic, periodic and stoichiometric cells of 168 atoms, with no surface and no hydrogen of their own. A learned potential cooled each from a melt, at 10 K/ps from 1,900 to 700 K, at no pressure. 2 more of this film's cells were dropped for beginning to crystallise. r²SCAN relaxed the cells to zero pressure, though a cube keeps a shear stress of about 1 GPa, and aged them: it put a vacancy (neutral, and +2) or a proton at each O, or a hydride beside each metal atom, relaxed, undid that and relaxed again, and kept any form that was over 0.04 eV lower with no O–O or metal–metal bond. A wider search can still find lower ones. A sputtered or ALD film isn't made so, and its structure may differ.", "known_errors": "At 34 sites r²SCAN's search was repeated with twice the effort and another seed. Of their 60 forms, 49 kept their energy within 0.05 eV. Seven came out lower, by up to 0.4 eV (about 30% of r²SCAN's gap), and four higher, by up to 0.75. Forms in five compositions were relaxed again in cells eight times as large, in r²SCAN at the lower cutoff and with no new search. Some bare vacancies then gave their electrons to the band, and fell by 0.4 to 1.5 eV (30% of r²SCAN's gap or more), so the small cell can hold forms that a film wouldn't. They were all three neutral ones whose filled level lay within 0.3 eV of the conduction edge, three of 13 from there to 0.7, and seven of nine at +1 within 0.6, but none of 13 deeper forms. With electrons kept at the defect, 39 levels moved by 0.05 eV (root mean square; 4% of that gap), and 81 formation energies by 0.06, but 20 others, in which more than five atoms move over 0.5 Å, by 0.18 (15%). At the same structures, 16 r²SCAN levels differed in VASP by 0.04 eV, and 40 formation energies by 0.07 (root mean squares; 3 and 5% of the gap). From each method's conduction edge, 29 levels lay on average 0.57 eV higher in r²SCAN than in the RPA with G₀W₀'s edge, and 0.40 higher in HSE06 (19 and 14% of G₀W₀'s gap). DD-PBE0's and HISS's differed from the RPA's by 2 and 5% of it (root mean squares), though their gaps are 17% wider. Those tests were made before starts that rearrange the film were added at −1. With about twice the starts, that form's energy then stayed within 0.05 eV at 11 of 16 sites, fell at two, by up to 0.7 eV (about half of r²SCAN's gap), and rose at three, by up to 0.5. In cells eight times as large, 20 forms with two electrons trapped beside one H were relaxed again too. Five of the nine whose filled level lay over r²SCAN's conduction edge or within 0.3 eV of it gave them to the band, but none of 11 deeper ones. With their electrons kept, their levels moved by 0.05 eV (root mean square; 3% of r²SCAN's gap). ", "lab_check": "We found no measured thermodynamic level or formation energy of this defect in an amorphous film, so those and their trends with composition are unchecked. In crystalline ZnO, r²SCAN makes H on an O site a shallow donor, as is observed. Five of hydrogen's harmonic wavenumbers in crystalline ZnO and In₂O₃ were 5.3% from measured ones in r²SCAN (root mean square, with the stretches' anharmonicity taken out), which just misses our bar of 5%. This defect's two were 8% low and 5% high. HSE06's gap of amorphous InGaZnO₄ is 21% under measured ones, and DD-PBE0's and HISS's are 8 to 9% over.", "cell": {"atoms": "In32 Ga16 Zn24 O96", "side_Å": 13.0, "film's_density_g/cm³": 6.04}, "site": "cell 3, site 123 (In2Zn2), an O that was chosen at random, apart from its cell's others", "that_O_in_the_perfect_film": {"its_metals_(and_how_many_O_each_has)": "Zn at 1.94 Å (4 O), Zn at 1.95 Å (4 O), In at 2.09 Å (5 O), In at 2.22 Å (6 O)", "Bader_charge_e": -1.28, "electron's_potential_energy_over_the_mean_at_O_eV": 0.11, "atoms_within_3.5_Å_xyz": "O 0.00 0.00 0.00; Zn -1.13 0.44 1.52; Zn 1.58 -1.05 0.46; In -0.95 0.19 -1.86; In 0.98 2.00 0.02; O -1.34 2.24 0.42; O 2.36 0.69 1.24; O 0.45 1.86 -2.18; O 2.40 -1.23 -1.34; O -2.33 -1.27 -1.56; O 0.16 0.49 3.09; O 0.18 -3.10 -1.04; O 0.51 -0.62 -3.27; O 1.53 -2.69 1.44"}, "cell's_gap_eV": {"r²SCAN": 1.14, "HSE06": 2.24, "DD-PBE0": 3.1, "HISS": 3.12, "HSE06, relaxed": 2.34}, "calculated_static_permittivity_in_the_correction": 13.1, "charges": [{"charge": "+1", "starting_structures": "25", "hydrogen_is": "H on metal", "hydrogen": [{"nearest_O_Å": 2.675, "its_metals": "Zn at 1.82 Å (3 O), Zn at 1.82 Å (3 O), In at 2.13 Å (4 O)", "Bader_charge_e": -0.49}], "from_the_chosen_site_Å": 0.4, "film's_change": {"furthest_move": "In by 0.33 Å"}, "atoms_within_3.5_Å_xyz": "H 0.00 0.00 0.00; Zn -0.85 0.78 1.40; Zn 1.66 -0.67 0.31; In -0.76 0.51 -1.92; O -0.98 2.47 0.28; O 2.39 1.08 0.99; O -2.14 -0.93 -1.59; In 1.28 2.64 -0.16; O 0.36 -2.72 -1.14; O 2.55 -0.86 -1.44; O 0.65 2.10 -2.17; O 0.37 0.84 2.96; O 1.67 -2.30 1.30; O -2.43 0.03 2.13; Zn -1.52 -2.72 -1.36; O 0.64 -0.31 -3.37", "H's_wavenumbers_cm⁻¹": [1139, 972, 686], "formation_energy_eV": {"r²SCAN": 2.88, "HSE06": 2.94, "DD-PBE0": 3.33, "HISS": 3.61, "HSE06, relaxed": 2.97}, "of_which_the_images'_correction_in_r²SCAN_eV": 0.11, "a_lower_form_one_hop_away": {"hop": "from H on metal to a hydroxyl", "barrier_in_r²SCAN_eV": 1.32, "formation_energy_eV": {"r²SCAN": 2.69, "HSE06": 2.71, "DD-PBE0": 3.12, "HISS": 3.53, "HSE06, relaxed": 2.74}}, "to_add_for_a_free_energy_eV": {"for its O, against 0.2 bar of O₂": {"100 °C": -0.4}, "for its H, against 0.05 bar of H₂": {"100 °C": 0.29, "250 °C": 0.41}, "note": "Those two gases can't be in equilibrium together. In H₂, water sets a far lower potential for O, which wasn't calculated."}}, {"charge": "0", "starting_structures": "10, of which 5 gave electrons to the conduction band and 2 trapped their charge elsewhere in the film", "hydrogen_is": "H on metal", "hydrogen": [{"nearest_O_Å": 2.79, "its_metals": "Zn at 1.69 Å (3 O), Zn at 1.70 Å (3 O)", "Bader_charge_e": -0.45}], "trapped_electrons": {"of_the_highest_filled_level": "In with 4 O has 18% (and gains 0.41 e), In with 5 O has 5% (and gains 0.12 e)", "closest_of_those_metals": "In–In at 3.48 Å, against 3.90 in the perfect film"}, "from_the_chosen_site_Å": 0.58, "film's_change": {"furthest_move": "O by 1.95 Å", "move_over_0.5_Å": "1 O and 1 In", "bonds_broken": "2 In–O", "bonds_made": "2 In–O and 1 Zn–O"}, "trapped_electrons'_Kohn–Sham_level_eV": {"r²SCAN": 0.03, "HSE06": -0.39, "DD-PBE0": -1.12, "HISS": -0.77, "HSE06, relaxed": -0.49}, "formation_energy_eV": {"r²SCAN": 4.01, "HSE06": 3.95, "DD-PBE0": 4.01, "HISS": 4.48, "HSE06, relaxed": 3.94}}, {"charge": "−1", "starting_structures": "119, of which 78 gave electrons to the conduction band, 4 went to another place or bonding and 3 trapped their charge elsewhere in the film", "hydrogen_is": "H on metal", "hydrogen": [{"nearest_O_Å": 2.792, "its_metals": "Zn at 1.68 Å (3 O), Zn at 1.68 Å (3 O)", "Bader_charge_e": -0.45}], "trapped_electrons": {"of_the_highest_filled_level": "In with 3 O has 23% (and gains 0.85 e), In with 5 O has 7% (and gains 0.20 e)", "closest_of_those_metals": "In–In at 3.15 Å, against 3.90 in the perfect film"}, "from_the_chosen_site_Å": 0.6, "film's_change": {"furthest_move": "O by 2.04 Å", "move_over_0.5_Å": "1 O and 1 In", "bonds_broken": "2 In–O", "bonds_made": "1 In–O and 1 Zn–O"}, "atoms_within_3.5_Å_xyz": "H 0.00 0.00 0.00; Zn 1.60 -0.51 0.17; Zn -0.80 0.90 1.18; O -2.08 -0.76 -1.71; O -0.97 2.63 0.08; O 2.44 1.23 0.82; O 0.42 1.02 2.79; O 1.76 -2.19 1.10; O 0.43 -2.68 -1.35; In -1.10 0.76 -2.74; In 1.25 2.76 -0.38; O 2.52 -0.73 -1.58; O -2.37 0.19 2.01; Zn -2.14 -1.66 1.78; Zn -1.45 -2.54 -1.54; O 0.65 2.24 -2.40", "H's_wavenumbers_cm⁻¹": [1543, 1030, 510], "trapped_electrons'_Kohn–Sham_level_eV": {"r²SCAN": -0.11, "HSE06": -0.63, "DD-PBE0": -1.39, "HISS": -1.07, "HSE06, relaxed": -0.73}, "formation_energy_eV": {"r²SCAN": 4.21, "HSE06": 3.87, "DD-PBE0": 3.56, "HISS": 4.04, "HSE06, relaxed": 3.82}, "of_which_the_images'_correction_in_r²SCAN_eV": 0.09, "to_add_for_a_free_energy_eV": {"for its O, against 0.2 bar of O₂": {"100 °C": -0.4}, "for its H, against 0.05 bar of H₂": {"100 °C": 0.3}, "note": "Those two gases can't be in equilibrium together. In H₂, water sets a far lower potential for O, which wasn't calculated."}}], "level_(+1/−1)_from_the_conduction_edge_eV": {"r²SCAN": 0.66, "HSE06": 0.47, "DD-PBE0": 0.11, "HISS": 0.21, "HSE06, relaxed": 0.43}, "that_level_with_the_lower_forms_one_hop_away_eV": {"r²SCAN": 0.76, "HSE06": 0.58, "DD-PBE0": 0.22, "HISS": 0.25, "HSE06, relaxed": 0.54}, "stable_charge_at_the_conduction_edge,_before_any_hop": {"r²SCAN": "+1", "HSE06": "+1", "DD-PBE0": "+1", "HISS": "+1", "HSE06, relaxed": "+1"}, "those_methods_agree_on_it": true, "formation_energy_of_this_site's_vacancy_with_no_H,_before_any_settling_elsewhere,_by_charge_eV": {"+2": {"r²SCAN": 3.31, "HSE06": 3.52, "DD-PBE0": 4.3, "HISS": 4.65, "HSE06, relaxed": 3.57}, "0": {"r²SCAN": 3.67, "HSE06": 3.55, "DD-PBE0": 3.64, "HISS": 4.28, "HSE06, relaxed": 3.52}}, "energy_of_filling_it_from_H₂,_for_each_H,_with_electrons_at_the_conduction_edge_eV": {"from charge 0 to +1": {"r²SCAN": -0.79, "HSE06": -0.61, "DD-PBE0": -0.31, "HISS": -0.66, "HSE06, relaxed": -0.55}, "from charge +2 to +1": {"r²SCAN": -0.43, "HSE06": -0.58, "DD-PBE0": -0.97, "HISS": -1.04, "HSE06, relaxed": -0.6}}, "repeats": [{"method": "Exact exchange with RPA correlation in our DFT code, on r²SCAN's orbitals, with a screening cutoff of 200 eV and at the same k-point and structures. The program warns of so coarse a mesh, but in one InGaZnO₄ cell a 2×2×2 one moved a level and two barriers by under 0.01 eV (about 1% of a barrier). The gap and the edge are G₀W₀'s, on r²SCAN, with a 2×2×2 mesh and a screening cutoff of 100 eV, and the images' correction is r²SCAN's.", "cell's_gap_eV": 2.68, "level_(+1/−1)_from_the_conduction_edge_eV": 0.12}], "notes": ["At charge 0, in r²SCAN, HSE06 and relaxed HSE06, the highest filled level lies over the conduction edge or within 0.6 eV of it, so in a larger cell the band may take its electrons.", "At charge −1, in r²SCAN, the highest filled level lies over the conduction edge or within 0.3 eV of it, so in a larger cell the band may take its electrons.", "At charge −1, a start in which the vacancy or its H went to another place or bonding lay 0.1 eV lower in the search."], "note_on_the_runs": "A run of rough relaxations has up to four, with the time of all and the steps of the longest.", "run_times": ["rough r²SCAN relaxations of a search, in our DFT code, 13 runs (168 atoms): 65 to 434 s each on 8 vCPUs (AMD EPYC).", "relaxations with a learned potential, and not DFT, 2 runs (168 atoms): 6 to 7 s each on one shared H100.", "rough r²SCAN relaxations of a search, in our DFT code, 61 runs (168 atoms): 180 to 1,828 s each on 4 vCPUs (AMD EPYC, AMD EPYC 9755, Intel Xeon).", "r²SCAN relaxation and single point, in our DFT code, 6 runs (168 atoms): 205 to 654 s each on 8 vCPUs (AMD EPYC, AMD EPYC 9755).", "single points in HSE06, DD-PBE0, HISS, with the search for lower states, in our DFT code, 3 runs (168 atoms): 42 to 163 s each on one H100.", "HSE06 relaxation and single point, in our DFT code, 3 runs (168 atoms): 24 to 67 s each on one H100.", "single points in HSE06, DD-PBE0, HISS, with the search for lower states, in our DFT code, 2 runs (168 atoms): 38 to 39 s each on one H200.", "HSE06 relaxation and single point, in our DFT code, 2 runs (168 atoms): 22 to 29 s each on one H200.", "r²SCAN force constants by finite differences, in our DFT code, 3 runs (168 atoms): 197 to 336 s each on 8 vCPUs (AMD EPYC, AMD EPYC 9755).", "the molecule O₂ in each method, in our DFT code (2 atoms): 291 s on 8 vCPUs (AMD EPYC).", "the molecule H₂ in each method, in our DFT code (2 atoms): 179 s on 8 vCPUs (AMD EPYC).", "single point with r²SCAN, then GW, in our DFT code (168 atoms): 55 s on one H100.", "single point with r²SCAN, then the RPA, in our DFT code (168 atoms): 104 s on one H200.", "single point with r²SCAN, then the RPA, in our DFT code (168 atoms): 100 s on one H100.", "single points in r²SCAN, HSE06, DD-PBE0, HISS, with the search for lower states, in our DFT code (168 atoms): 120 s on one H200.", "single points in HSE06, with the search for lower states, in our DFT code (168 atoms): 36 s on one H200."]}